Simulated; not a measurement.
{"formula": "AgCuHgSiSe4", "space_group": "I-4", "property": "lattice thermal conductivity", "of": {"temperature_K": 600}, "method": {"name": "the phonons' Boltzmann equation with three-phonon, four-phonon and isotope scattering, and wave-like tunnelling between branches, on forces from r²SCAN", "program": "The DFT code, phono3py 4.13 and FourPhonon 1.3, with our own scripts for the force constants", "known_error": "In our tests near 300 K, some in PBEsol, crystals that were too anharmonic for this method or had imaginary modes came out at 0.3 to 4 times the measured value."}, "notes": ["Ag and Cu are ordered here on sites with like surroundings, over which a real sample may mix them at random. The conductivity is the ordered model's. Scattering by disorder is left out, so the disordered alloy's may be several times lower, above all where it mixes unlike masses.", "Wavevectors q are in the reciprocal axes of the conventional cell.", "The values leave out spin–orbit coupling.", "The remaining notes are on the crystal's structure and ground state.", "r²SCAN puts Cu's and Ag's filled d levels too high, so such a compound's gap is typically 0.6 to 1.1 eV too narrow, and can close."], "caution": "Some of these results are doubtful; see the notes after them.", "values": {"conductivity_W_per_m_K": null}, "structure": {"cell": {"a": 5.864, "c": 11.209}, "sites": [["Ag", "2a", 0, 0, 0], ["Cu", "2b", 0, 0, 0.5], ["Hg", "2c", 0, 0.5, 0.25], ["Si", "2d", 0, 0.5, 0.75], ["Se", "8g", 0.2034, 0.2641, 0.6251]], "relaxed_in": "r²SCAN", "starting_structure": "a calculated one from the Open Quantum Materials Database"}, "ground_state": {"method": "r²SCAN", "program": "dft", "energy_above_hull_meV_per_atom": 8, "magnetic_order": "none"}, "notes_on_the_results": {"notes": ["The conductivity isn't settled, since in displacements as large as thermal motion's at 600 K the cubic forces are 32.8% of the harmonic ones, and we trust force constants of the lattice at rest only up to 30%. The fitted force constants give no imaginary phonon.", "Its phonons' widths are on average 13.0% of their frequencies, where we trust this perturbation theory only up to 8%. Without four-phonon scattering, whose calculated rates are unsure once they are so high, the mean width would be 8.0%. The solution itself came to 0.38 W/(m K), as a mean over directions. That and the figures below may be far off, and count as no values. In our tests, crystals that were too anharmonic mostly came out at 0.4 to 0.9 times their measured conductivities, but CuI at 4 times. The force constants were fitted to the forces in 178 randomly displaced supercells, without the long-range forces of Born charges, for which the crystal's gap in r²SCAN is too narrow.", "By direction, the solution came to 0.39 W/(m K) in the plane of a and b, and 0.34 along c.", "The heat capacity is 1.69 MJ/(m³ K). In displacements as large as classical thermal motion's, the cubic forces are 33% of the harmonic ones. The strongest bonds set that figure, which says little of a loosely held atom. Over all the modes, most of which carry little heat, the phonons' widths are on average 13.0% of their frequencies, and would be 8.0% without four-phonon scattering. Four-phonon collisions make 44% of the scattering of those that carry the heat.", "Half of the heat is carried by phonons below 20 cm⁻¹, and nine tenths below 84, in a spectrum that reaches 410 and whose widest gap runs from 214 to 371. Half is carried by free paths of over 7.8 nm, in modes that hold 0.43% of the heat capacity. Half is carried by phonons that are faster than 1.4 km/s, and half by those that live longer than 4.3 ps. These medians follow whichever modes still carry the heat, so more scattering can raise them.", "By frequency, in steps of 20 cm⁻¹ from zero, the shares of the heat are 50, 23, 13, 4, 5 and 1%, with 5% above 120. By branch, counted from the lowest at each wavevector, the first 6 carry 34, 22, 9, 3, 9 and 7%, and the other 18 together 17%.", "These are the 8 modes with the largest shares of the heat on this mesh of 1,210 wavevectors, each with its number of equivalent wavevectors, its frequency, speed and lifetime, and their joint share: branch 1 at q = (1/11, 0, 1/5), ×8, 10 cm⁻¹, 1.3 km/s, 35 ps, 6.2%; branch 2 at q = (1/11, 0, 0), ×4, 10 cm⁻¹, 2.0 km/s, 18 ps, 4.2%; branch 1 at q = (1/11, 1/11, 0), ×4, 10 cm⁻¹, 1.4 km/s, 39 ps, 4.0%; branch 1 at q = (1/11, 0, 0), ×4, 10 cm⁻¹, 1.8 km/s, 20 ps, 3.8%; branch 2 at q = (1/11, 0, 1/5), ×8, 15 cm⁻¹, 1.7 km/s, 11 ps, 3.6%; branch 1 at q = (1/11, 1/11, 1/5), ×8, 14 cm⁻¹, 1.3 km/s, 18 ps, 3.0%; branch 3 at q = (1/11, 0, 0), ×4, 18 cm⁻¹, 3.4 km/s, 4.0 ps, 2.7%; branch 2 at q = (1/11, 1/11, 1/5), ×8, 15 cm⁻¹, 1.5 km/s, 13 ps, 2.7%. The modes nearest Γ also stand for the longer waves that the mesh misses, so their shares, and those of the lowest frequencies, depend on the mesh. The four-phonon rates are sampled at random, so the lifetime and share of a mode that is scattered mostly that way can be far off.", "It would be 62% higher without four-phonon scattering, the same with one isotope of each element, and the same by relaxation times, which treat every collision as resisting the flow. Tunnelling between modes gives 45% of it, or 0.17 W/(m K), which is left out of the shares of the heat above. Our own correction for the longest sound waves, which phono3py's mesh samples poorly, gives 9% of the conductivity. In grains of 100 nm, whose walls scatter every phonon, it is 0.35 W/(m K), or 92% as much. Of the heat in those grains, tunnelling aside, half is carried below 25 cm⁻¹ and nine tenths below 91, and the lowest three branches carry 60%. With the bulk crystal's tunnelling, the conductivity within such a grain is 0.37 W/(m K) along a, 0.37 along b and 0.31 along c. Tunnelling isn't calculated again for the mean values without four-phonon scattering, with one isotope of each element and in grains, but is held at 0.17 W/(m K).", "By the fitted force constants, the lowest optical mode at Γ is 25 cm⁻¹, moving the atoms mostly perpendicular to c, with 44% of its kinetic energy on Hg, 25% on Ag and 24% on Se; and the lowest mode of the waves that double the cell, at the zone-boundary point q = (0, 0, 1), is 25 cm⁻¹, moving the atoms mostly perpendicular to c, with 69% of its kinetic energy on Hg, 20% on Se and 11% on Ag. Under 40 cm⁻¹ the fit can be off by tens of cm⁻¹, and can hide a weak instability.", "At 600 K its phonons are strongly damped. Heat then also shifts their frequencies, which is left out, and can change the value by a third or more.", "A separate calculation of its harmonic spectrum, by frozen waves, found no imaginary mode at its own wavevectors."]}, "run_times": {"this_property": ["Drawing of randomly displaced supercells: 1 s on 4 vCPUs (AMD EPYC).", "r²SCAN single point, 182 runs: from 18 s (24 atoms, 36 k-points) to 77 s (40 atoms, 60 k-points) on 16 vCPUs (AMD EPYC), summing to 96 min.", "phono3py and FourPhonon, phonon Boltzmann transport with three-phonon scattering and randomly sampled four-phonon processes, after a fit of force constants to given forces (8 atoms, 1,210 three-phonon q-points): 2.5 min on 16 vCPUs (Intel Xeon).", "Together these used 26 vCPU-hours."]}}